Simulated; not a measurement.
{"formula": "Mg2OS", "space_group": "Pmmn", "property": "surface energy and band edges", "of": {"face": "(0 1 0)", "termination": "Mg2OS, with Mg2OS at 2.00 Å beneath it as cut"}, "method": {"name": "r²SCAN on a slab, with HSE06 for the band edges that are marked so", "program": "dft", "known_error": "In our tests on ten faces, ionisation energies were on average 0.4 eV off in HSE06 and 0.8 in r²SCAN, and up to 1.1 and 1.7 too low (MgO), and seven faces' affinities 0.3 and 0.4 eV off on average, and up to 0.9 and 1.2; the surface energy is untested."}, "notes": ["The band edges are the crystal's own, and leave out the face's states in the gap.", "The cut breaks 14.4 Mg–S (2.66 Å) and 7.2 Mg–O (2.01 Å) bonds per nm², for the two new faces together.", "The slab is bare and stoichiometric. A learned potential (PET-OMat) chose its cut and starting positions, from which r²SCAN relaxed it, with its middle held. A reconstruction may have been missed.", "The remaining notes are on the crystal's structure and ground state.", "The gap in r²SCAN is typically 20 to 30% too narrow, by our tests."], "structure": {"origin_choice": 2, "cell": {"a": 3.526, "b": 3.994, "c": 7.872}, "sites": [["Mg", "2a", 0.25, 0.25, 0.1596], ["Mg", "2b", 0.25, 0.75, 0.4419], ["O", "2a", 0.25, 0.25, 0.4185], ["S", "2a", 0.25, 0.25, 0.8363]], "relaxed_in": "r²SCAN", "starting_structure": "a calculated one from the Alexandria database", "slab": {"atoms": 40, "thickness_A": 20.0, "surface_cell": {"a": 3.53, "b": 7.87, "gamma": 90.0}}}, "values": {"surface_energy_J_per_m2": 1.05, "ionisation_energy_eV": 4.93, "electron_affinity_eV": 0.99, "ionisation_energy_hse06_eV": 5.26, "electron_affinity_hse06_eV": 0.9, "gap_at_face_eV": 2.31, "filled_surface_states_above_valence_top_eV": 0.55, "empty_surface_states_below_conduction_bottom_eV": 1.08, "tensile_surface_stress_averaged_over_directions_N_per_m": 1.9, "outer_atoms_move_out_from_slab_middle_A": {"Mg": {"least": -0.3, "greatest": 0.05}, "O": 0.02, "S": 0.01}}, "ground_state": {"method": "r²SCAN", "program": "dft", "energy_above_hull_meV_per_atom": 68, "magnetic_order": "none"}, "run_times": {"this_property": ["The learned potential PET-OMat, first guess at the structure, which DFT may not use (8 atoms): 10 s on 4 vCPUs (AMD EPYC).", "The learned potential PET-OMat, screening and relaxations of candidate slabs, 3 runs (at most 128 atoms): from 41 s (1 face) to 3.0 min (13 faces) on 16 vCPUs (AMD EPYC), summing to 5.1 min.", "r²SCAN relaxation in a fixed cell (16 atoms, 25 k-points, cell with vacuum, 3 steps): 9 s on 4 vCPUs (Intel Xeon 6975P-C).", "r²SCAN single point, 2 runs: 6 s (8 atoms, 144 k-points) and 9 s (16 atoms, 36 k-points, cell with vacuum) on 4 vCPUs (Intel Xeon 6975P-C).", "r²SCAN relaxation in a fixed cell, 5 runs (cell with vacuum): from 7 s (24 atoms, 25 k-points, 2 steps) to 18 s (48 atoms, 10 k-points, 5 steps) on 16 vCPUs (AMD EPYC), summing to 59 s.", "r²SCAN single point, 7 runs: from 7 s (8 atoms, 126 k-points) to 26 s (24 atoms, 36 k-points, cell with vacuum) on 4 vCPUs (AMD EPYC), summing to 1.8 min.", "r²SCAN single point, 3 runs (18 k-points, cell with vacuum): from 10 s (40 atoms) to 17 s (48 atoms) on 16 vCPUs (AMD EPYC), summing to 38 s.", "r²SCAN single point with band energies, 3 runs (cell with vacuum): from 15 s (24 atoms, 36 k-points, bands at 44 k-points) to 39 s (48 atoms, 18 k-points, bands at 26 k-points) on 16 vCPUs (AMD EPYC), summing to 78 s.", "r²SCAN single point with band energies (8 atoms, 64 k-points, bands at 1 k-point): 5 s on 4 vCPUs (AMD EPYC).", "HSE06 single point (8 atoms, 64 k-points): 8 s on 16 vCPUs (AMD EPYC).", "HSE06 single point, 3 runs (cell with vacuum): from 14 s (16 atoms, 16 k-points) to 49 s (32 atoms, 8 k-points) on 16 vCPUs (AMD EPYC), summing to 84 s.", "Together these used 2.7 vCPU-hours.", "These runs were for 3 cuts of its faces together."]}}